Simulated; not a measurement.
{"title": "Pb in place of Si, by its depth in H-covered Si(001)-2×1, strained by +1.5% in its plane", "sort": "surface segregation", "process": "epitaxy on Si from the vapour, or its doping, pretreatment or contamination", "equation": "Pb (deep) + Si (shallow) → Pb (shallow) + Si (deep)", "surface": "H-covered Si(001)-2×1, strained by +1.5% in its plane: rows of dimers, eight to a cell. Each dangling bond bears H.", "series": [{"series": "surface segregation, as the dopant changes (crystal: Si; face: (001)-2×1; cover: H; strain: strained by +1.5% in its plane)", "what_changes": "the dopant", "here": "Pb"}, {"series": "surface segregation, as the strain changes (dopant: Pb; crystal: Si; face: (001)-2×1; cover: H)", "what_changes": "the strain", "here": "strained by +1.5% in its plane"}, {"series": "surface segregation, as the cover changes (dopant: Pb; crystal: Si; face: (001)-2×1; strain: strained by +1.5% in its plane)", "what_changes": "the cover", "here": "H"}], "method": {"slab": "The slab has 14 atomic layers, and was built, before its strain, at the bulk's r²SCAN+rVV10 lattice constants. Its lowest two layers are held, as is the underside's ending of H. The top's reconstruction and cover were chosen, and weren't tested against others. The dopant was relaxed from the lattice's sites. No other form, such as an interstitial, was searched for. For this record DFT relaxed all but the 64 held atoms of the slab's 272 (PbSi₂₂₃H₄₈), in a periodic cell of 15.61 by 15.61 Å at 90° (2.44 nm²) that is 32.5 Å high.", "dft": "Plane-wave PAW DFT in our DFT code, with a cutoff of 510 eV (around which the plane waves fade out), the single k-point (0.25, 0.25), Gaussian smearing of 0.02 eV and a dipole correction. Structures were converged on r²SCAN+rVV10's own forces, to 0.03 eV/Å unless a doubt says otherwise, by our optimiser, in which a learned potential only chooses the next point. Each energy is then a single point with a search for lower electronic states, magnetic ones included. The values in HSE06-D3(BJ), rev-vdW-DF2, RPBE and ωB97M-V are such single points on r²SCAN+rVV10's structures, and not those methods' own minima or saddles. RPBE has no dispersion term, so can put a state that dispersion binds, as it does a large adsorbed molecule, far too high.", "search": "Each slab was relaxed by DFT from the built lattice, with no search for rebuilt forms, so a lower form may exist."}, "known_errors": ["This sort of step missed our check against measurements. Against 6 measured segregation enthalpies on Si(001) and Ge(001), r²SCAN+rVV10 was off by 0.29 eV on average (53% of their mean size), and too low in 4. On the same structures the error was 0.30 eV (53%) in HSE06-D3(BJ), 0.26 eV (47%) in rev-vdW-DF2, 0.28 eV (51%) in RPBE. Of 9 differences over 0.3 eV between those cases, r²SCAN+rVV10 had the right sign in 8, and was off by 0.39 eV (72%) on average. The references are all one laboratory's, from growth that may not have reached equilibrium, and no compound was checked.", "On our structures, mostly of non-metals, VASP's single points repeated 133 of r²SCAN+rVV10's barriers to 0.008 eV on average (1% of their mean size), and 159 reaction energies to 0.012 eV (1%). A finer k-mesh moved such values by under 0.01 eV on average (under 1%), and by 0.17 eV at most.", "Segregation energies can depend more on the k-mesh than that average, where the dopant gives a carrier. A dopant can also give its carrier to the surface's own states, and its energy then needn't have levelled off by the deep reference's layer.", "Energies are electronic ones, extrapolated to no smearing, with no zero-point, thermal or entropy terms and no spin–orbit coupling. They hold for this slab and coverage, and the slab's size wasn't varied for this case."], "values": [{"quantity": "segregation energy to the top atomic layer", "definition": "The neutral slab's energy with the Pb atom there, less that with it in the ninth atomic layer, so it's negative where the shallower site is favoured. There is one Pb atom to 244 Å² of the face, so neither state is the dilute bulk's. In a covered site the Pb atom starts bonded to that site's H.", "eV": {"r²SCAN+rVV10": -0.06, "HSE06-D3(BJ)": 0.01, "rev-vdW-DF2": -0.12, "RPBE": -0.13, "ωB97M-V": 0.01}, "agreement": "The slab's 4 methods with dispersion lie on both sides of zero, and span 0.13 eV. RPBE, without dispersion, has the same sign as r²SCAN+rVV10."}, {"quantity": "segregation energy to the second atomic layer", "definition": "As for the value before, at this site.", "eV": {"r²SCAN+rVV10": -0.27, "HSE06-D3(BJ)": -0.21, "rev-vdW-DF2": -0.29, "RPBE": -0.27, "ωB97M-V": -0.24}, "agreement": "The slab's 4 methods with dispersion agree on the sign, and span 0.08 eV, or 30% of r²SCAN+rVV10's value. RPBE, without dispersion, has the same sign as r²SCAN+rVV10."}, {"quantity": "segregation energy to the third atomic layer (between the dimer rows)", "definition": "As for the value before, at this site.", "eV": {"r²SCAN+rVV10": -0.36, "HSE06-D3(BJ)": -0.34, "rev-vdW-DF2": -0.36, "RPBE": -0.36, "ωB97M-V": -0.36}, "agreement": "The slab's 4 methods with dispersion agree on the sign, and span 0.02 eV, or 6% of r²SCAN+rVV10's value. RPBE, without dispersion, has the same sign as r²SCAN+rVV10."}, {"quantity": "segregation energy to the third atomic layer (under a dimer row)", "definition": "As for the value before, at this site.", "eV": {"r²SCAN+rVV10": 0.12, "HSE06-D3(BJ)": 0.17, "rev-vdW-DF2": 0.1, "RPBE": 0.11, "ωB97M-V": 0.15}, "agreement": "The slab's 4 methods with dispersion agree on the sign, and span 0.07 eV, or 58% of r²SCAN+rVV10's value. RPBE, without dispersion, has the same sign as r²SCAN+rVV10."}, {"quantity": "segregation energy to the fourth atomic layer (between the dimer rows)", "definition": "As for the value before, at this site.", "eV": {"r²SCAN+rVV10": -0.27, "HSE06-D3(BJ)": -0.24, "rev-vdW-DF2": -0.26, "RPBE": -0.26, "ωB97M-V": -0.26}, "agreement": "The slab's 4 methods with dispersion agree on the sign, and span 0.03 eV, or 11% of r²SCAN+rVV10's value. RPBE, without dispersion, has the same sign as r²SCAN+rVV10."}, {"quantity": "segregation energy to the fourth atomic layer (under a dimer row)", "definition": "As for the value before, at this site.", "eV": {"r²SCAN+rVV10": 0.21, "HSE06-D3(BJ)": 0.22, "rev-vdW-DF2": 0.19, "RPBE": 0.19, "ωB97M-V": 0.2}, "agreement": "The slab's 4 methods with dispersion agree on the sign, and span 0.03 eV, or 14% of r²SCAN+rVV10's value. RPBE, without dispersion, has the same sign as r²SCAN+rVV10."}, {"quantity": "segregation energy to the sixth atomic layer", "definition": "As for the value before, at this site.", "eV": {"r²SCAN+rVV10": -0.02, "HSE06-D3(BJ)": -0.01, "rev-vdW-DF2": -0.02, "RPBE": -0.02, "ωB97M-V": -0.01}, "agreement": "The slab's 4 methods with dispersion agree on the sign, and span 0.01 eV."}], "states": {"about": "All of these are r²SCAN+rVV10's, unless a key names another method. An atom's number is its place in the cell, and a bonded neighbour is any atom within about 1.3 times the sum of the covalent radii, which at a saddle can be a mere contact. Bader's charges are left out where their basins were doubtful, and on a slab with covalent bonds between like atoms, where their signs can mislead. Löwdin's are on another scale, and are too positive by the electrons that their orbitals miss, as their mean shows. A slab's gap and edges are those of the whole thin slab at its k-points, surface states and underside included, so they aren't the material's own. Those points omit Γ, so they can overstate even the slab's gap, and serve only to compare states. The dipole is the whole cell's, and is positive where its positive end is on top.", "each": [{"state": "Pb in the top atomic layer", "formula": "PbSi₂₂₃H₄₈", "forms_relaxed_by_dft": 1, "bonded_neighbours_Å": {"Pb11": "H271 1.77, Si23 2.64, Si27 2.64, Si12 2.69"}, "loewdin_charges_e": {"Pb11": 0.19, "mean of all atoms": 0.04}, "gap_eV": {"r²SCAN+rVV10": 1.28, "HSE06-D3(BJ)": 1.7}, "band_edges_from_the_vacuum_eV": {"r²SCAN+rVV10": {"highest_filled": -5.01, "lowest_empty": -3.73}, "HSE06-D3(BJ)": {"highest_filled": -5.23, "lowest_empty": -3.52}}, "dipole_e_Å": 0.17, "positions_Å": "Pb11 8.52 7.80 24.59; Si12 11.19 7.80 24.35; Si23 7.89 5.73 23.08; Si27 7.89 9.87 23.08; H271 7.89 7.80 26.25"}, {"state": "Pb in the second atomic layer", "formula": "PbSi₂₂₃H₄₈", "forms_relaxed_by_dft": 1, "bonded_neighbours_Å": {"Pb23": "Si7 2.62, Si11 2.62, Si38 2.63, Si39 2.66"}, "loewdin_charges_e": {"Pb23": 0.08, "mean of all atoms": 0.04}, "gap_eV": {"r²SCAN+rVV10": 1.28, "HSE06-D3(BJ)": 1.7}, "band_edges_from_the_vacuum_eV": {"r²SCAN+rVV10": {"highest_filled": -4.99, "lowest_empty": -3.71}, "HSE06-D3(BJ)": {"highest_filled": -5.21, "lowest_empty": -3.5}}, "dipole_e_Å": 0.19, "positions_Å": "Si7 8.67 3.66 24.50; Si11 8.67 8.04 24.50; Pb23 7.79 5.85 23.36; Si38 5.66 5.85 21.81; Si39 9.80 5.85 21.61"}, {"state": "Pb in the third atomic layer (between the dimer rows)", "formula": "PbSi₂₂₃H₄₈", "forms_relaxed_by_dft": 1, "bonded_neighbours_Å": {"Pb38": "Si22 2.61, Si23 2.61, Si54 2.63, Si58 2.63"}, "loewdin_charges_e": {"Pb38": 0.09, "mean of all atoms": 0.04}, "gap_eV": {"r²SCAN+rVV10": 1.28, "HSE06-D3(BJ)": 1.7}, "band_edges_from_the_vacuum_eV": {"r²SCAN+rVV10": {"highest_filled": -4.99, "lowest_empty": -3.71}, "HSE06-D3(BJ)": {"highest_filled": -5.21, "lowest_empty": -3.5}}, "dipole_e_Å": 0.2, "positions_Å": "Si22 3.58 5.85 23.29; Si23 8.13 5.85 23.29; Pb38 5.85 5.85 22.00; Si54 5.85 3.75 20.42; Si58 5.85 7.95 20.42"}, {"state": "Pb in the third atomic layer (under a dimer row)", "formula": "PbSi₂₂₃H₄₈", "forms_relaxed_by_dft": 1, "bonded_neighbours_Å": {"Pb39": "Si59 2.57, Si55 2.57, Si24 2.62, Si23 2.62"}, "loewdin_charges_e": {"Pb39": 0.09, "mean of all atoms": 0.04}, "gap_eV": {"r²SCAN+rVV10": 1.28, "HSE06-D3(BJ)": 1.7}, "band_edges_from_the_vacuum_eV": {"r²SCAN+rVV10": {"highest_filled": -5.02, "lowest_empty": -3.74}, "HSE06-D3(BJ)": {"highest_filled": -5.24, "lowest_empty": -3.53}}, "dipole_e_Å": 0.15, "positions_Å": "Si23 7.77 5.85 23.34; Si24 11.74 5.85 23.34; Pb39 9.75 5.85 21.62; Si55 9.75 3.72 20.18; Si59 9.75 7.98 20.18"}, {"state": "Pb in the fourth atomic layer (between the dimer rows)", "formula": "PbSi₂₂₃H₄₈", "forms_relaxed_by_dft": 1, "bonded_neighbours_Å": {"Pb58": "Si74 2.61, Si75 2.61, Si42 2.62, Si38 2.62"}, "loewdin_charges_e": {"Pb58": 0.09, "mean of all atoms": 0.04}, "gap_eV": {"r²SCAN+rVV10": 1.29, "HSE06-D3(BJ)": 1.71}, "band_edges_from_the_vacuum_eV": {"r²SCAN+rVV10": {"highest_filled": -4.99, "lowest_empty": -3.7}, "HSE06-D3(BJ)": {"highest_filled": -5.21, "lowest_empty": -3.5}}, "dipole_e_Å": 0.19, "positions_Å": "Si38 5.85 5.67 22.06; Si42 5.85 9.94 22.06; Pb58 5.85 7.80 20.55; Si74 3.79 7.80 18.94; Si75 7.91 7.80 18.94"}, {"state": "Pb in the fourth atomic layer (under a dimer row)", "formula": "PbSi₂₂₃H₄₈", "forms_relaxed_by_dft": 1, "bonded_neighbours_Å": {"Pb59": "Si39 2.57, Si43 2.57, Si76 2.57, Si75 2.57"}, "loewdin_charges_e": {"Pb59": 0.07, "mean of all atoms": 0.04}, "gap_eV": {"r²SCAN+rVV10": 1.29, "HSE06-D3(BJ)": 1.71}, "band_edges_from_the_vacuum_eV": {"r²SCAN+rVV10": {"highest_filled": -5.0, "lowest_empty": -3.71}, "HSE06-D3(BJ)": {"highest_filled": -5.22, "lowest_empty": -3.5}}, "dipole_e_Å": 0.17, "positions_Å": "Si39 9.75 5.67 21.73; Si43 9.75 9.93 21.73; Pb59 9.75 7.80 20.30; Si75 7.56 7.80 18.95; Si76 11.94 7.80 18.95"}, {"state": "Pb in the sixth atomic layer", "formula": "PbSi₂₂₃H₄₈", "forms_relaxed_by_dft": 1, "bonded_neighbours_Å": {"Pb87": "Si102 2.58, Si75 2.59, Si71 2.59, Si103 2.60"}, "loewdin_charges_e": {"Pb87": 0.08, "mean of all atoms": 0.04}, "gap_eV": {"r²SCAN+rVV10": 1.28, "HSE06-D3(BJ)": 1.71}, "band_edges_from_the_vacuum_eV": {"r²SCAN+rVV10": {"highest_filled": -4.99, "lowest_empty": -3.71}, "HSE06-D3(BJ)": {"highest_filled": -5.2, "lowest_empty": -3.5}}, "dipole_e_Å": 0.18, "positions_Å": "Si71 7.75 3.72 19.20; Si75 7.75 7.98 19.20; Pb87 7.76 5.85 17.72; Si102 5.67 5.85 16.21; Si103 9.93 5.85 16.29"}, {"state": "Pb in the ninth atomic layer", "formula": "PbSi₂₂₃H₄₈", "forms_relaxed_by_dft": 1, "bonded_neighbours_Å": {"Pb139": "Si122 2.58, Si151 2.59, Si155 2.59, Si123 2.59"}, "loewdin_charges_e": {"Pb139": 0.08, "mean of all atoms": 0.04}, "gap_eV": {"r²SCAN+rVV10": 1.27, "HSE06-D3(BJ)": 1.69}, "band_edges_from_the_vacuum_eV": {"r²SCAN+rVV10": {"highest_filled": -4.99, "lowest_empty": -3.71}, "HSE06-D3(BJ)": {"highest_filled": -5.2, "lowest_empty": -3.51}}, "dipole_e_Å": 0.18, "positions_Å": "Si122 5.67 7.80 15.14; Si123 9.94 7.80 15.19; Pb139 7.82 7.80 13.70; Si151 7.81 5.68 12.23; Si155 7.81 9.92 12.23"}]}, "run_times": ["r²SCAN+rVV10 relaxation in our DFT code, with the learned potential PET-MAD choosing the steps, 8 runs (272 atoms): 175 to 462 s each on 16 vCPUs (AMD EPYC, Intel Xeon).", "r²SCAN+rVV10 single point in our DFT code, with a search for lower electronic states, 8 runs (272 atoms): 287 to 696 s each on 16 vCPUs (AMD EPYC, AMD EPYC 9755, Intel Xeon, Intel Xeon 6975P-C).", "rev-vdW-DF2 single point in our DFT code, with a search for lower electronic states, 8 runs (272 atoms): 170 to 743 s each on 16 vCPUs (AMD EPYC, Intel Xeon).", "RPBE single point in our DFT code, with a search for lower electronic states, 8 runs (272 atoms): 144 to 379 s each on 16 vCPUs (AMD EPYC, AMD EPYC 9755, Intel Xeon).", "a run of our DFT code that needed more memory, 16 runs (272 atoms): 379 to 2,288 s each on 16 vCPUs (AMD EPYC, AMD EPYC 9755, Intel Xeon).", "HSE06-D3(BJ) single point in our DFT code, with a search for lower electronic states, 4 runs (272 atoms): 34 to 35 s each on one H100.", "ωB97M-V single point in our DFT code, with a search for lower electronic states, 8 runs (272 atoms): 131 to 149 s each on one H100.", "HSE06-D3(BJ) single point in our DFT code, with a search for lower electronic states, 4 runs (272 atoms): 879 to 1,430 s each on 32 vCPUs (AMD EPYC, AMD EPYC 9755, Intel Xeon).", "a run of our DFT code that needed more memory, 3 runs (272 atoms): 2,541 to 3,961 s each on 32 vCPUs (AMD EPYC, AMD EPYC 9755, Intel Xeon)."]}